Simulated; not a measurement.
{"formula": "VFeNiRh", "space_group": "Pmmm", "property": "relaxed structure and formation energy", "method": {"name": "r²SCAN", "program": "dft", "known_error": "On magnetic metals in our tests, it missed measured formation enthalpies by 0.08 eV per atom and volumes by 2% on average. Its competing phases and elements may have used one too. Put on one zero, their energies agreed within 0.13 meV per atom in nine of ten, but about one magnetic run in fifty ended in another state."}, "notes": ["A learned potential took the relaxation's first steps, and DFT finished it. No distortion of lower symmetry was looked for, except any that an order of spins or orbitals brings, so the crystal may be unstable against one.", "The hull is built from a list of measured and predicted phases of these elements, in the same method. Most of those were relaxed by a learned potential and then loosely by DFT, which in a few left the potential's cell as it was.", "In our tests the cohesive energies of 22 transition metals missed by 0.4 eV per atom on average, and a compound carries its elements' errors in proportion.", "The states at the Fermi level are averaged over about 0.1 eV.", "Our list of phases has no other structure of this formula, so none was compared.", "r²SCAN puts the magnetic metals Cr, Fe and Co too low in energy beside many of their compounds, so one that has been made can seem unstable, most of all where that element is among its competing phases. In our tests, the formation energies of CoSb, Co₂P, Zr₂Co, HfCo₂, FeGe, FeSi and Cr₃Si lay about 0.1 to 0.2 eV per atom above measured ones, but those of Pt's alloys with Cr or Fe (CrPt₃, FePt, FePt₃ and Fe₃Pt) lay about as far below.", "r²SCAN can give a metal moments that are too large, or that the real one lacks, and can choose the wrong order."], "values": {"formation_energy_eV_per_atom": -0.289, "energy_above_hull_meV_per_atom": 0, "cohesive_energy_eV_per_atom": 5.15, "band_gap_eV": 0.0, "states_at_fermi_level_per_eV_per_atom": 0.43, "unenhanced_sommerfeld_coefficient_mJ_per_K2_per_mol_of_atoms": 1.02, "density_g_per_cm3": 9.03, "volume_Å3_per_atom": 12.34, "magnetic_order": "ferrimagnetic", "kind_of_order_is_decided_in_this_method": true, "net_moment_μB_per_formula_unit": 1.79, "dimensions_of_bonding": 3, "is_polar": false, "nearest_neighbours_Å": {"Fe–Ni": 2.57, "V–Rh": 2.57}, "neighbours": {"V": "4 Rh at 2.57 Å, 4 Fe at 2.60 Å and 4 Ni at 2.61 Å [cuboctahedron]", "Fe": "4 Ni at 2.57 Å, 4 V at 2.60 Å and 4 Rh at 2.61 Å [cuboctahedron]", "Ni": "4 Fe at 2.57 Å, 4 Rh at 2.60 Å and 4 V at 2.61 Å [cuboctahedron]", "Rh": "4 V at 2.57 Å, 4 Ni at 2.60 Å and 4 Fe at 2.61 Å [cuboctahedron]"}, "shortest_distances_of_other_pairs_Å": {"V–V": 3.64, "Fe–Fe": 3.64, "Ni–Ni": 3.64, "Rh–Rh": 3.64}, "lowest_mixture_of_other_formulas": [{"formula": "Fe3Rh", "space_group": "P4/mmm", "share_of_atoms": 0.333, "formation_energy_eV_per_atom": -0.165, "structure_is_from": "Alexandria"}, {"formula": "VNi3", "space_group": "I4/mmm", "share_of_atoms": 0.333, "formation_energy_eV_per_atom": -0.223, "structure_is_from": "the Materials Project"}, {"formula": "VRh", "space_group": "Cmmm", "share_of_atoms": 0.333, "formation_energy_eV_per_atom": -0.442, "structure_is_from": "the Materials Project"}], "energy_above_that_mixture_meV_per_atom": -12}, "structure": {"cell": {"a": 3.637, "b": 3.639, "c": 3.73}, "sites": [["V", "1a", 0, 0, 0], ["Fe", "1d", 0.5, 0, 0.5], ["Ni", "1g", 0, 0.5, 0.5], ["Rh", "1f", 0.5, 0.5, 0]], "relaxed_in": "r²SCAN", "before_relaxation": {"source": "a calculated one from the Alexandria database", "space_group": "Pmmm", "cell": {"a": 3.636, "b": 3.686, "c": 3.711}, "sites": [["V", "1a", 0, 0, 0], ["Fe", "1d", 0.5, 0, 0.5], ["Ni", "1g", 0, 0.5, 0.5], ["Rh", "1f", 0.5, 0.5, 0]]}}, "notes_on_the_results": {"notes": ["The formation energy is relative to bcc V, ferromagnetic bcc Fe, ferromagnetic fcc Ni and fcc Rh."]}, "run_times": {"relaxation_and_ground_state": ["The learned potential PET-OMat, first guess at the structure, which DFT may not use (4 atoms): 9 s on 4 vCPUs (Intel Xeon).", "r²SCAN single point, 3 runs (spin-polarised): from 14 s (4 atoms, 200 k-points) to 45 s (8 atoms, 448 k-points, light settings) on 4 vCPUs (AMD EPYC), summing to 1.7 min.", "r²SCAN single point (8 atoms, 448 k-points, spin-polarised, light settings): 15 s on 16 vCPUs (AMD EPYC).", "r²SCAN relaxation (4 atoms, 686 k-points, spin-polarised, 6 steps): 21 s on 4 vCPUs (AMD EPYC).", "r²SCAN relaxation, 2 runs (spin-polarised): 10 s (8 atoms, 350 k-points, 5 steps) and 24 s (4 atoms, 4,056 k-points, 6 steps) on 16 vCPUs (AMD EPYC).", "r²SCAN single point, 11 runs (light settings): from 7 s (4 atoms, 896 k-points) to 36 s (8 atoms, 448 k-points, spin-polarised) on 4 vCPUs (AMD EPYC), summing to 3.5 min.", "r²SCAN single point, 2 runs (8 atoms, spin-polarised): 18 s (432 k-points, light settings) and 20 s (900 k-points) on 16 vCPUs (AMD EPYC).", "r²SCAN single point with band energies (4 atoms, 4,056 k-points, bands at 667 k-points, spin-polarised): 21 s on 16 vCPUs (AMD EPYC).", "Together these used 52 vCPU-minutes."]}}